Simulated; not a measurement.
{"formula": "MgHgZn2S4", "space_group": "I-42m", "property": "point defect", "of": {"defect": "Pm on Hg's site"}, "method": {"name": "r²SCAN supercell at one k-point, searched from several starting structures in PBEsol, corrected for its size, and set against HSE06's band edges, with the 4f electrons of Pm held in the core, as many as Pm³⁺ has", "program": "VASP 6.6.1, with our DFT code for the band edges and the permittivity, and pydefect 0.10.1 for the correction", "known_error": "This sort of defect wasn't checked systematically, but donors' levels deeper than 0.1 eV were 0.4 eV from measured ones on average, and anion vacancies' 0.6 eV; any level at which the 4f shell of Pm gains or loses an electron is missing, and so is any charge that needs one; formation energies were 0.5 eV off for Schottky and Frenkel pairs, nearly all in halides, and a like calculation of neutral oxygen vacancies was 0.8 eV off."}, "notes": ["Charges from +1 to −1 were calculated, in a supercell of 48 atoms whose images lie 10.4 Å apart. There, at one mean-value k-point, away from Γ, VASP relaxed eleven defect structures with PBEsol, and then, with r²SCAN, the best at each charge that the defect held. A relaxation stops, often at its first step in the second functional, once it is predicted to gain under 4 meV more in the first or 8 meV in the second, and that gain is counted. One that runs out of steps may have up to 50 meV left. The size correction (after Kumagai and Oba) uses a static permittivity of 9.9.", "The remaining notes are on the crystal's structure and ground state.", "The gap in r²SCAN is typically 20 to 30% too narrow, by our tests."], "caution": "Some of these results are doubtful; see the notes after them.", "structure": {"cell": {"a": 5.544, "c": 11.337}, "sites": [["Mg", "2a", 0, 0, 0], ["Hg", "2b", 0, 0, 0.5], ["Zn", "4d", 0, 0.5, 0.25], ["S", "8i", 0.2406, 0.2406, 0.1358]], "relaxed_in": "r²SCAN", "starting_structure": "a calculated one from the Alexandria database"}, "values": {"host_band_gap_eV": 2.68, "stable_charges": [1, -1], "further_charges_may_be_stable": true, "transition_levels": [{"charges": "+1/-1", "above_valence_band_eV": 2.62, "below_conduction_band_eV": 0.06}], "formation_energy_with_fermi_level_at_valence_band_top_eV": {"+1": -0.01, "-1": 5.23}, "formation_energy_with_fermi_level_in_mid_gap_eV": 1.33, "growth_for_these_energies": {"favours_the_defect": "most", "chemical_potentials_from_elements_at_0_K_eV": {"Pm": -5.27, "Hg": 0.0}, "in_equilibrium_with": ["the phases into which the crystal would decompose, in its place", "elemental Hg", "solid HgS from the Materials Project", "solid Pm₂S₃ (structure by analogy)"]}}, "ground_state": {"method": "r²SCAN", "program": "our DFT code", "energy_above_hull_meV_per_atom": 31, "magnetic_order": "none"}, "notes_on_the_results": {"notes": ["Aligned by the mean electrostatic potential, HSE06's valence-band top lies 0.42 eV below r²SCAN's, and its conduction-band bottom 0.19 eV above r²SCAN's, whose gap is 2.07 eV with the supercell's settings. These values leave out spin–orbit coupling, which hardly changes the ground state's gap. Unless it is said below, a deep level stays put while those edges move, so its depth changes by that edge's shift.", "The level (+1/−1) takes more than one electron at once, but there the charge 0 lies 0.03 eV higher by a hydrogen-like estimate, so near that a negative U isn't shown.", "At a charge of +1, it has 4 S at 2.67 Å, where Hg had 4 S at 2.55 Å. At a charge of −1, it has 5 S at 2.70 to 2.84 Å, where Hg had 4 S at 2.55 Å, and lies 0.4 Å off the site, and one S atom has moved 1.3 Å towards the defect's site.", "These energies put the crystal 31 meV per atom above its competing phases of other formulas, so it is taken as level with them, which narrows the chemical potentials' range or fixes them.", "The 4f electrons of Pm are held in the core, so any band edge, level or trapping that they would bring is left out. At a charge of −1 the extra electrons spread widely from each of the search's usual starting structures that settled in PBEsol, whose conduction band lies too low. So four distorted starting structures were relaxed again at a k-point where that band lies 0.45 eV higher. The lowest structure that kept those electrons localised was relaxed in r²SCAN at the usual k-point, and kept them there too.", "The level (+1/−1) lies so near the conduction-band bottom that the charge −1 may not be stable. This Pm has its usual valence at a charge of +1, so at −1 the last electrons may be trapped on the host's atoms beside it. Only the nearest neighbours are listed, so longer bonds may be left out. HSE06 often makes so wide a gap too narrow, by a few tenths of an eV or, in the widest, by over 2 eV, so levels may lie further from one edge or both than is given, and one just inside the true gap may be missed. The edges' error also passes into the formation energies of charged states, and of those with a shallow or localised carrier."]}, "run_times": {"this_property": ["Our DFT code, r²SCAN single point (8 atoms, 75 k-points): 6 s on 4 vCPUs (AMD EPYC).", "Our DFT code, HSE06 single point (8 atoms, 75 k-points): 24 s on 16 vCPUs (AMD EPYC).", "Our DFT code, r²SCAN single point with band energies (8 atoms, 147 k-points, bands at 4 k-points): 8 s on 4 vCPUs (AMD EPYC).", "Our DFT code, r²SCAN DFPT Γ-point phonons, permittivity and Born charges with their ground state (8 atoms, 5×5×5 k-mesh, further k-points of its own for the field's response): 35 s on 16 vCPUs (AMD EPYC).", "pydefect, finite-size charge corrections, 18 runs: 2 to 3 s each on 4 vCPUs (AMD EPYC), summing to 45 s.", "Its runs, timed or not, include those on the perfect crystal, and any on an element, but not those behind its hull of competing phases."]}}